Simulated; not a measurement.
{"formula": "La2AgGaS5", "space_group": "Cmc2_1", "property": "lattice thermal conductivity", "of": {"temperature_K": 300}, "method": {"name": "the phonons' Boltzmann equation with three-phonon, four-phonon and isotope scattering, and wave-like tunnelling between branches, on forces from r²SCAN", "program": "The DFT code, phono3py 4.13 and FourPhonon 1.3, with our own scripts for the force constants", "known_error": "In our test of r²SCAN near 300 K on 7 crystals with such strongly damped phonons, it was typically a factor of 1.4 from the measured value, and mostly too low."}, "notes": ["The crystal is taken as perfectly ordered, and any mixing of its elements on one kind of site, as in a solid solution, would usually lower the conductivity, and greatly if their masses differ widely.", "The conductivity is a mean over directions, for the perfect lattice as it is at 0 K, whether or not that survives to this temperature.", "The force constants were fitted to the forces in 78 randomly displaced supercells, with Born charges found by perturbation theory with r²SCAN.", "The strongest bonds set the cubic forces' share, which says little of a loosely held atom.", "The carriers' medians are weighted by the heat that each mode carries, and that of the free path needn't be the product of the other two. These medians follow whichever modes still carry the heat, so more scattering can raise them.", "Branches are counted from the lowest at each wavevector.", "The phonons' mesh has 390 wavevectors, and a listed mode's share of the heat is that of all its equivalent wavevectors together. The modes nearest Γ also stand for the longer waves that the mesh misses, so their shares, and those of the lowest frequencies, depend on the mesh. The four-phonon rates are sampled at random, so the lifetime and share of a mode that is scattered mostly that way can be far off.", "Tunnelling between branches is in the conductivity, and is left out of the shares of the heat and of the medians.", "An element's sites are numbered in the order in which the structure lists them.", "Wavevectors q are in the reciprocal axes of the conventional cell.", "The remaining notes are on the crystal's structure and ground state.", "r²SCAN puts Cu's and Ag's filled d levels too high, so such a compound's gap is typically 0.6 to 1.1 eV too narrow, and can close."], "caution": "Some of these results are doubtful; see the notes after them.", "values": {"conductivity_W_per_m_K": 0.99, "conductivity_by_axis_W_per_m_K": {"a": 1.4, "b": 0.73, "c": 0.8}, "isotopically_pure_conductivity_W_per_m_K": 1.0, "conductivity_in_100_nm_grains_W_per_m_K": 0.81, "conductivity_by_axis_within_one_100_nm_grain_W_per_m_K": {"a": 1.3, "b": 0.48, "c": 0.61}, "frequency_below_which_heat_is_carried_in_100_nm_grains_cm-1": {"50%": 65, "90%": 152}, "percent_of_heat_by_the_lowest_three_branches_in_100_nm_grains": 43, "lattice_thermal_diffusivity_mm2_per_s": 0.57, "isochoric_heat_capacity_MJ_per_m3_K": 1.74, "heat_carriers": {"median_free_path_nm": 9.0, "median_speed_km_per_s": 2.0, "median_lifetime_ps": 5.3, "percent_of_heat_capacity_that_carries_half_the_heat": 0.59}, "frequency_below_which_heat_is_carried_cm-1": {"50%": 34, "90%": 139}, "percent_of_heat_by_frequency_cm-1": {"0 to 20": 20, "20 to 40": 34, "40 to 60": 6, "60 to 80": 6, "80 to 100": 6, "100 to 120": 10, "120 to 140": 8, "140 to 160": 3, "160 to 180": 1, "180 to 200": 2, "over 200": 4}, "percent_of_heat_by_branch": {"1": 26, "2": 13, "3": 17, "4": 2, "5": 1, "6": 1, "7 to 54": 41}, "modes_that_carry_the_most_heat": [{"branch": 3, "at": "q = (0, 1/3, 0)", "equivalent_wavevectors": 2, "frequency_cm-1": 24, "speed_km_per_s": 3.8, "lifetime_ps": 35, "percent_of_heat": 6.5}, {"branch": 1, "at": "q = (0, 0, 1/5)", "equivalent_wavevectors": 2, "frequency_cm-1": 12, "speed_km_per_s": 2.1, "lifetime_ps": 87, "percent_of_heat": 4.3}, {"branch": 3, "at": "q = (0, 0, 1/5)", "equivalent_wavevectors": 2, "frequency_cm-1": 25, "speed_km_per_s": 3.9, "lifetime_ps": 24, "percent_of_heat": 4.3}, {"branch": 1, "at": "q = (0, 1/3, 0)", "equivalent_wavevectors": 2, "frequency_cm-1": 13, "speed_km_per_s": 2.1, "lifetime_ps": 73, "percent_of_heat": 4.1}, {"branch": 2, "at": "q = (0, 1/3, 0)", "equivalent_wavevectors": 2, "frequency_cm-1": 15, "speed_km_per_s": 2.3, "lifetime_ps": 42, "percent_of_heat": 3.0}, {"branch": 1, "at": "q = (1/13, 0, 0)", "equivalent_wavevectors": 2, "frequency_cm-1": 15, "speed_km_per_s": 2.4, "lifetime_ps": 37, "percent_of_heat": 2.8}, {"branch": 1, "at": "q = (1/13, 0, 1/5)", "equivalent_wavevectors": 4, "frequency_cm-1": 19, "speed_km_per_s": 2.1, "lifetime_ps": 28, "percent_of_heat": 2.8}, {"branch": 2, "at": "q = (1/13, 1/3, 1/5)", "equivalent_wavevectors": 8, "frequency_cm-1": 26, "speed_km_per_s": 2.2, "lifetime_ps": 13, "percent_of_heat": 2.5}], "heat_capacity_weighted_anharmonic_linewidth_percent_of_frequency": 5.1, "cubic_forces_at_classical_thermal_displacements_percent_of_harmonic": 19, "four_phonon_percent_of_heat_carrying_phonons_scattering": 18, "tunnelling_percent_of_conductivity": 22}, "structure": {"cell": {"a": 3.954, "b": 17.635, "c": 11.471}, "sites": [["Ag", "4a", 0, 0.2261, 0], ["La", "4a", 0, 0.1215, 0.34], ["La", "4a", 0, 0.128, 0.7231], ["Ga", "4a", 0, 0.4341, 0.5735], ["S", "4a", 0, 0.0409, 0.9701], ["S", "4a", 0, 0.2916, 0.3473], ["S", "4a", 0, 0.3194, 0.6642], ["S", "4a", 0, 0.3674, 0.0266], ["S", "4a", 0, 0.4982, 0.7475]], "relaxed_in": "r²SCAN", "starting_structure": "a calculated one from the Alexandria database"}, "ground_state": {"method": "r²SCAN", "program": "dft", "energy_above_hull_meV_per_atom": 42, "magnetic_order": "none"}, "notes_on_the_results": {"notes": ["The conductivity would be 23% higher without four-phonon scattering, and 1% lower in the relaxation-time approximation.", "Our own correction for the longest sound waves, which phono3py's mesh samples poorly, gives 13% of the conductivity.", "The grains' walls are taken to scatter every phonon. The conductivity in grains includes 0.22 W/(m K) of tunnelling, which was calculated again with the walls' scattering added to the modes' widths. The values by axis within one grain include tunnelling.", "Tunnelling isn't calculated again for the mean values without four-phonon scattering and with one isotope of each element, but is held at 0.22 W/(m K).", "By the fitted force constants, the lowest optical mode at Γ is 41 cm⁻¹, moving the atoms mostly along c, with 74% of its kinetic energy on Ag and 21% on La (14% on La2); and the lowest mode of the waves that double the cell, at q = (0, 0, 1/2), is 29 cm⁻¹, moving the atoms mostly along b, with 50% of its kinetic energy on La (29% on La2 and 21% on La1), 21% on S and 19% on Ag. Under 40 cm⁻¹ the fit can be off by tens of cm⁻¹, and can hide a weak instability. A mode can be low because its atoms are heavy, so these shares needn't show which atom is held most loosely.", "At 300 K its phonons are strongly damped. Heat then also shifts their frequencies, which is left out, and can change the value by a third or more.", "A separate calculation of its harmonic spectrum, by frozen waves, found no imaginary mode at its own wavevectors."]}, "run_times": {"this_property": ["Drawing of randomly displaced supercells: 1 s on 4 vCPUs (AMD EPYC).", "r²SCAN single point, 82 runs: from 9 s (54 atoms, 2×2×2 k-mesh) to 1.9 min (90 atoms, 2×2×2 k-mesh) on 16 vCPUs, summing to 33 min.", "r²SCAN DFPT permittivity and Born charges with their ground state (18 atoms, 40 k-points, further k-points of its own for the field's response): 40 s on 16 vCPUs (AMD EPYC).", "phono3py and FourPhonon, phonon Boltzmann transport with three-phonon scattering and randomly sampled four-phonon processes, after a fit of force constants to given forces (18 atoms, 390 three-phonon q-points): 3.4 min on 16 vCPUs (AMD EPYC).", "Together these used 9.9 vCPU-hours."]}}